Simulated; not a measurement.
{"formula": "NaCa2TcN4", "space_group": "Pmn2_1", "property": "relaxed structure and formation energy", "method": {"name": "r²SCAN", "program": "dft", "known_error": "On compounds other than oxides and halides in our tests, it missed measured formation enthalpies by 0.06 eV per atom and volumes by 1.6% on average. Its competing phases and elements may have used any of our builds. Put on one zero, their energies agreed within 0.13 meV per atom in nine of ten, but about one magnetic run in fifty ended in another state."}, "notes": ["A learned potential took the relaxation's first steps, and DFT finished it. No distortion of lower symmetry was looked for, except any that an order of spins or orbitals brings, so the crystal may be unstable against one.", "The hull is built from a list of measured and predicted phases of these elements, in the same method. Most of those were relaxed by a learned potential and then loosely by DFT, which in a few left the potential's cell as it was.", "In our tests the cohesive energies of 22 transition metals missed by 0.4 eV per atom on average, and a compound carries its elements' errors in proportion.", "The density takes Tc's mass number as 98.", "A label such as N1 counts that element's sites, in the structure's order.", "The formation energy is relative to bcc Na, fcc Ca, hcp Tc and N₂ molecules.", "Our list of phases has no other structure of this formula, so none was compared.", "Technetium has no stable isotope, so this crystal is radioactive.", "The gap in r²SCAN is typically 20 to 30% too narrow, by our tests."], "values": {"formation_energy_eV_per_atom": -0.807, "energy_above_hull_meV_per_atom": 0, "cohesive_energy_eV_per_atom": 4.64, "band_gap_eV": 2.5, "gap_is_direct": false, "least_direct_gap_eV": 2.57, "density_g_per_cm3": 3.32, "volume_Å3_per_atom": 16.07, "magnetic_order": "none", "dimensions_of_bonding": 3, "is_polar": true, "nearest_neighbours_Å": {"Tc–N": 1.77, "Ca–N": 2.26, "Na–N": 2.29}, "neighbours": {"Na": "5 N at 2.29 to 2.81 Å [distorted NaN₅ trigonal bipyramid]", "Ca": "5 N (4 at 2.26 to 2.45 and 1 at 2.81 Å)", "Tc": "4 N (1 at 1.77, 1 at 1.81 and 2 at 1.83 Å) [TcN₄ tetrahedron, angles 104 to 117°]", "N1": "1 Tc at 1.81 Å, 2 Ca at 2.34 Å and 2 Na at 2.43 and 2.81 Å", "N2": "1 Tc at 1.77 Å, 2 Ca at 2.26 Å and 1 Na at 2.29 Å", "N3": "1 Tc at 1.83 Å, 3 Ca (1 at 2.39, 1 at 2.45 and 1 at 2.81 Å) and 1 Na at 2.59 Å"}, "shortest_distances_of_other_pairs_Å": {"Na–Tc": 3.19, "Ca–Tc": 3.2, "Na–Ca": 3.34, "Ca–Ca": 3.52}, "lowest_mixture_of_other_formulas": [{"formula": "Ca3TcN4", "space_group": "Pmn2_1", "share_of_atoms": 0.667, "formation_energy_eV_per_atom": -0.94, "structure_is_from": "OQMD"}, {"formula": "Na3TcN3", "space_group": "P2_1/c", "share_of_atoms": 0.292, "formation_energy_eV_per_atom": -0.39, "structure_is_by_analogy": true}, {"formula": "N2", "space_group": "Pa-3", "share_of_atoms": 0.042, "formation_energy_eV_per_atom": -0.016, "structure_is_from": "the Materials Project"}], "energy_above_that_mixture_meV_per_atom": -66}, "structure": {"cell": {"a": 7.977, "b": 6.236, "c": 5.169}, "sites": [["Na", "2a", 0, 0.1735, 0], ["Ca", "4b", 0.2432, 0.3088, 0.5002], ["Tc", "2a", 0, 0.8213, 0.4477], ["N", "2a", 0, 0.1021, 0.5374], ["N", "2a", 0, 0.8171, 0.1053], ["N", "4b", 0.1951, 0.6852, 0.5352]], "relaxed_in": "r²SCAN", "before_relaxation": {"source": "a calculated one from the Alexandria database", "space_group": "Pmn2_1", "cell": {"a": 7.914, "b": 6.273, "c": 5.377}, "sites": [["Na", "2a", 0, 0.1687, 0], ["Ca", "4b", 0.2442, 0.3096, 0.4996], ["Tc", "2a", 0, 0.8188, 0.4607], ["N", "2a", 0, 0.1005, 0.5511], ["N", "2a", 0, 0.8141, 0.1256], ["N", "4b", 0.1968, 0.6824, 0.5538]]}}, "notes_on_the_results": {"notes": ["Through its 5 N, Na shares edges with 4 Ca and 1 Tc, and corners with 2 Na (Na–N–Na 160°), 4 Ca and 3 Tc. Through its 5 N, Ca shares edges with 2 Na, 2 Ca and 1 Tc, and corners with 2 Na, 4 Ca (Ca–N–Ca 112 to 158°) and 3 Tc. Through its 4 N, Tc shares edges with 1 Na and 2 Ca, and corners with 3 Na and 6 Ca.", "The relaxed crystal is itself among the listed phases, one from Alexandria.", "No moments survive from a start with parallel spins.", "The band gap is indirect, from the zone-boundary point k = (0.5, 0, 0.5) to the zone-boundary point k = (0.5, 0.5, 0.5). The least direct gap lies at the zone-boundary point k = (0.5, 0.5, 0.5). Here k is in the reciprocal axes of the conventional cell."]}, "run_times": {"relaxation_and_ground_state": ["The learned potential PET-MAD, first guess at the structure, which DFT may not use (16 atoms): 10 s on 4 vCPUs (AMD EPYC).", "r²SCAN single point, 2 runs (16 atoms): 40 s (36 k-points, spin-polarised) and 42 s (144 k-points) on 4 vCPUs (Intel Xeon).", "r²SCAN relaxation (16 atoms, 36 k-points, 6 steps): 29 s on 4 vCPUs (Intel Xeon).", "r²SCAN single point with band energies (16 atoms, 36 k-points, bands at 73 k-points): 20 s on 16 vCPUs (Intel Xeon).", "r²SCAN single point with band energies (16 atoms, 36 k-points, bands at 45 k-points): 29 s on 4 vCPUs (Intel Xeon).", "Together these used 15 vCPU-minutes."]}}